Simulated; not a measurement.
{"formula": "KSrCu2F8", "space_group": "I-4", "property": "band gap", "method": {"name": "HSE06, without phonons or spin–orbit coupling", "program": "dft", "known_error": "In our tests on 44 magnetic insulators of 3d metals, HSE06 missed the measured gap, mostly an edge of absorption, by 0.7 eV on average, and was usually too wide."}, "notes": ["The least direct gap is taken within one spin.", "HSE06 can hold up moments and open a false gap in a compound of more than divalent copper that is really a metal.", "Coordinates of k are in the reciprocal axes of the conventional cell.", "The remaining notes are on the crystal's structure and ground state.", "Without a U, r²SCAN can turn an insulating oxide or halide with moments into a metal.", "r²SCAN can give a metal moments that are too large, or that the real one lacks, and can choose the wrong order."], "caution": "The crystal's structure or ground state is in some doubt; see the notes after the results.", "structure": {"cell": {"a": 5.86, "c": 9.578}, "sites": [["K", "2a", 0, 0, 0], ["Sr", "2c", 0, 0.5, 0.25], ["Cu", "2b", 0, 0, 0.5], ["Cu", "2d", 0, 0.5, 0.75], ["F", "8g", -0.0195, 0.2993, 0.4906], ["F", "8g", 0.1431, 0.7886, 0.7662]], "relaxed_in": "r²SCAN", "starting_structure": "a calculated one from the Alexandria database"}, "values": {"band_gap_eV": 1.56, "gap_type": "indirect", "valence_top_at": "zone-boundary point k = (0.5, 0, 0.5)", "conduction_bottom_at": "zone-boundary point k = (0, 0, 1)", "least_direct_gap_eV": 1.86, "least_direct_gap_at": "zone-boundary point k = (0, 0, 1)", "sizes_of_the_largest_moments_within_atomic_spheres_μB": {"Cu": 0.81}}, "ground_state": {"method": "r²SCAN", "program": "dft", "energy_above_hull_meV_per_atom": 93, "band_gap_eV": 0.0, "magnetic_order": "ferromagnetic", "kind_of_order_is_decided_in_this_method": false}, "notes_on_the_results": {"notes": ["Both edges belong to the majority spin.", "The structure was relaxed as a metal's, since r²SCAN leaves it no gap.", "The remaining notes are on the crystal's structure and ground state.", "The crystal's relaxation moved far from the starting structure.", "The magnetic order is undecided, since the lowest states are too close to rank with confidence."]}, "run_times": {"this_property": ["HSE06 single point with band energies, 2 runs (12 atoms, 5×5×5 k-mesh, spin-polarised): 43 s (bands at 3 k-points) and 46 s (bands at 5 k-points) on 16 vCPUs (AMD EPYC)."]}}